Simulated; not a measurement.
{"formula": "(NH4)2Nd2(CO3)(C2O4)3·2H2O", "space_group": "P-1", "property": "Bader charges", "method": {"name": "r²SCAN+rVV10, with Bader's analysis of the density", "program": "our DFT code", "known_error": "In our tests on ten compounds of lanthanides with 4f in the core, our DFT code's charge on the lanthanide was 0.03 to 0.08 e higher than VASP's, and no other element's differed by more."}, "notes": ["Sites are numbered by element in the order of the structure's list, and are given only where an element's atoms differ by 0.05 e or more.", "A Bader charge is not an oxidation state: in a salt it's usually smaller, and in an alloy it also counts how the atoms share the space.", "Our own script averages the atoms' charges, and gives any maximum of the density on a bond between two like atoms of a non-metal or metalloid to those atoms.", "The remaining notes are on the crystal's structure and ground state.", "Nd is calculated as trivalent, with its 4f electrons held in the core, so their moment and levels are left out. Its PAW file is pslibrary's, regenerated with an added f projector that was set by agreement with VASP.", "The gap in r²SCAN+rVV10 is usually too narrow, but the 4f levels that are left out, above all Pr's and Tb's, can really lie inside a wide gap, and make the real one narrower still."], "structure": {"cell": {"a": 8.555, "b": 9.357, "c": 10.322, "alpha": 73.89, "beta": 88.14, "gamma": 81.32}, "sites": [["N", "2i", 0.2018, 0.3597, 0.3391], ["N", "2i", 0.2771, 0.7856, 0.8527], ["H", "2i", 0.1287, 0.6674, 0.3115], ["H", "2i", 0.1441, 0.761, 0.1684], ["H", "2i", 0.1523, 0.2718, 0.3231], ["H", "2i", 0.1814, 0.4531, 0.2579], ["H", "2i", 0.1543, 0.3861, 0.4237], ["H", "2i", 0.1947, 0.7738, 0.7877], ["H", "2i", 0.2372, 0.8758, 0.8903], ["H", "2i", 0.2991, 0.6878, 0.9318], ["H", "2i", 0.3226, 0.329, 0.3523], ["H", "2i", 0.3741, 0.4286, 0.0497], ["H", "2i", 0.3809, 0.8047, 0.8024], ["H", "2i", 0.4292, 0.5299, 0.1294], ["Nd", "2i", 0.1959, 0.3044, 0.8199], ["Nd", "2i", 0.3513, 0.899, 0.4103], ["C", "2i", 0.01, 0.9332, 0.5643], ["C", "2i", 0.009, 0.573, 0.9441], ["C", "2i", 0.2634, 0.5643, 0.5457], ["C", "2i", 0.2795, 0.0155, 0.0814], ["C", "2i", 0.3092, 0.133, 0.6359], ["C", "2i", 0.3665, 0.1386, 0.1084], ["C", "2i", 0.3867, 0.5765, 0.6473], ["O", "2i", 0.051, 0.3048, 0.0353], ["O", "2i", 0.0868, 0.6811, 0.2202], ["O", "2i", 0.0827, 0.5574, 0.8404], ["O", "2i", 0.1052, 0.0796, 0.3566], ["O", "2i", 0.1384, 0.846, 0.5802], ["O", "2i", 0.1641, 0.1464, 0.6628], ["O", "2i", 0.1709, 0.4699, 0.5843], ["O", "2i", 0.2287, 0.0383, 0.9634], ["O", "2i", 0.2682, 0.6509, 0.4284], ["O", "2i", 0.2689, 0.9023, 0.1781], ["O", "2i", 0.3412, 0.5217, 0.075], ["O", "2i", 0.3888, 0.2464, 0.0085], ["O", "2i", 0.3732, 0.0654, 0.5493], ["O", "2i", 0.3989, 0.48, 0.7595], ["O", "2i", 0.4056, 0.1905, 0.6959], ["O", "2i", 0.4114, 0.1217, 0.2268], ["O", "2i", 0.4649, 0.684, 0.6079]], "relaxed_in": "r²SCAN+rVV10", "starting_structure": "a calculated one from the Materials Project"}, "values": {"mean_charges_e": {"N": -1.18, "H": 0.55, "Nd": 2.33, "C": 1.84, "O": -1.28}, "charges_of_unlike_sites_e": {"H1": 0.64, "H2": 0.63, "H3": 0.52, "H4": 0.5, "H5": 0.49, "H6": 0.51, "H7": 0.51, "H8": 0.52, "H9": 0.51, "H10": 0.61, "H11": 0.49, "H12": 0.62, "C1": 1.76, "C2": 1.74, "C3": 1.75, "C4": 1.76, "C5": 2.34, "C6": 1.74, "C7": 1.75, "O1": -1.27, "O2": -1.26, "O3": -1.28, "O4": -1.28, "O5": -1.28, "O6": -1.29, "O7": -1.27, "O8": -1.28, "O9": -1.28, "O10": -1.27, "O11": -1.24, "O12": -1.28, "O13": -1.32, "O14": -1.26, "O15": -1.3, "O16": -1.27, "O17": -1.28}, "mean_basin_volumes_Å3": {"N": 14.9, "H": 2.3, "Nd": 15.6, "C": 4.6, "O": 15.7}}, "ground_state": {"method": "r²SCAN+rVV10", "program": "our DFT code", "energy_above_hull_meV_per_atom": 29, "magnetic_order_without_4f_moments": "none"}, "run_times": {"this_property": ["Our DFT code, r²SCAN+rVV10 single point with Bader charges (80 atoms, 60 k-points): 2.8 min on 16 vCPUs (Intel Xeon)."]}}